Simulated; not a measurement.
{"film": "amorphous Ga–Zn oxide (Ga:Zn = 1:1)", "defect": "an added H₂ molecule", "series": "H₂ molecules in amorphous Ga–Zn oxide (Ga:Zn = 1:1), from site to site", "method": "Plane-wave PAW DFT in our DFT code, at the one k-point (¼, ¼, ¼) and at the film's own fixed lattice. r²SCAN found the structures, with the middle of a smooth cutoff at 330 eV in the searches and then at 540 eV. HSE06, DD-PBE0 and HISS are single points at those structures, at 510 eV. DD-PBE0 has 1/ε∞ = 0.306 of exact exchange, by the film's calculated ε∞, and HISS is a double range-separated hybrid. An even number of electrons was relaxed without spin, and then tested for a lower magnetic state in r²SCAN, but in the hybrids only at saddles with a narrow gap. \"HSE06, relaxed\" is no single point, but has each structure converged again in HSE06. At each charge DFT relaxed starting structures about the site, and for a full shell that stayed there a learned potential proposed more. The lowest form at the site was taken, which needn't be the lowest in the cell. Where hops were searched, it then settled, step by step, into any lower minimum that it reaches with its electrons kept, either over less than 0.2 eV or, if that minimum is no hop away, by a way no higher than its lowest hop. Values are for the settled form unless they say otherwise. Only intact H₂ was searched, and a split pair may lie lower. Its turning is treated as a harmonic vibration, which is crude in a wide void. A formation energy has the Fermi level at the conduction edge, counts O from ½O₂ and H from ½H₂ at rest, and has Kumagai and Oba's correction for a charge's images. A level (q/q′) is the Fermi level at which those charges tie. Levels are counted from the same method's conduction edge in the perfect cell, with its atoms at rest, so a negative one is in the gap and a positive one in the band. That edge is at Γ, from a 2×2×2 mesh. Electrons that spread over more than a quarter of the atoms are the band's, and give no value. Atoms' shares and charges, lengths and harmonic wavenumbers are r²SCAN's. A free energy adds the ideal gas and three modes for each atom that comes or goes, and no other change in the film's vibrations or edges. To see whether the glass itself had relaxed, each full shell's form was undone, with any missing O put back in the best of up to 25 holes. A form one hop away wasn't, and may include such a gain. It's the end of one of the lowest few hops, and others may end lower. In, Ga and Zn count as bonded to O within 2.65, 2.35 and 2.5 Å, and to H within 2.45, 2.2 and 2.25. A bond to O is broken or made if it passes that by 0.15 Å on both sides. Coordinates are in Å from the O, the vacant site, the H or the middle of two H.", "film's_making": "The film is modelled by 8 cubic, periodic and stoichiometric cells of 162 atoms, with no surface and no hydrogen of their own. A learned potential cooled each from a melt, at 10 K/ps from 1,900 to 700 K, at no pressure. r²SCAN relaxed the cells to zero pressure, though a cube keeps a shear stress of about 1 GPa, and aged them: it put a vacancy (neutral, and +2) or a proton at each O, or a hydride beside each metal atom, relaxed, undid that and relaxed again, and kept any form that was over 0.04 eV lower with no O–O or metal–metal bond. A wider search can still find lower ones. A sputtered or ALD film isn't made so, and its structure may differ.", "known_errors": "At 34 sites r²SCAN's search was repeated with twice the effort and another seed. Of their 60 forms, 49 kept their energy within 0.05 eV. Seven came out lower, by up to 0.4 eV (about 30% of r²SCAN's gap), and four higher, by up to 0.75. Forms in five compositions were relaxed again in cells eight times as large, in r²SCAN at the lower cutoff and with no new search. Some bare vacancies then gave their electrons to the band, and fell by 0.4 to 1.5 eV (30% of r²SCAN's gap or more), so the small cell can hold forms that a film wouldn't. They were all three neutral ones whose filled level lay within 0.3 eV of the conduction edge, three of 13 from there to 0.7, and seven of nine at +1 within 0.6, but none of 13 deeper forms. With electrons kept at the defect, 39 levels moved by 0.05 eV (root mean square; 4% of that gap), and 81 formation energies by 0.06, but 20 others, in which more than five atoms move over 0.5 Å, by 0.18 (15%). At the same structures, 16 r²SCAN levels differed in VASP by 0.04 eV, and 40 formation energies by 0.07 (root mean squares; 3 and 5% of the gap). From each method's conduction edge, 29 levels lay on average 0.57 eV higher in r²SCAN than in the RPA with G₀W₀'s edge, and 0.40 higher in HSE06 (19 and 14% of G₀W₀'s gap). DD-PBE0's and HISS's differed from the RPA's by 2 and 5% of it (root mean squares), though their gaps are 17% wider.", "lab_check": "We found no measured energy of H₂ in such a film, so that is unchecked. In crystalline ZnO, r²SCAN's harmonic H–H stretch was 1.4% under the one that measured lines imply.", "cell": {"atoms": "Ga36 Zn36 O90", "side_Å": 12.53, "film's_density_g/cm³": 5.17}, "site": "cell 2, site 75, an O that was chosen beside its cell's widest void", "cell's_gap_eV": {"r²SCAN": 1.89, "HSE06": 3.14, "DD-PBE0": 4.41, "HISS": 4.07, "HSE06, relaxed": 3.17}, "charges": [{"charge": "0", "starting_structures": "33, of which 2 went to another place or bonding", "hydrogen_is": "H₂", "hydrogen": [{"nearest_O_Å": 2.481, "other_H_Å": 0.753, "Bader_charge_e": -0.04}, {"nearest_O_Å": 2.292, "other_H_Å": 0.753, "Bader_charge_e": 0.02}], "from_the_chosen_site_Å": 2.66, "film's_change": {"furthest_move": "Zn by 0.37 Å", "bonds_broken": "1 Zn–O", "bonds_made": "1 Zn–O"}, "atoms_within_3.5_Å_xyz": "H 0.10 0.08 -0.36; H -0.10 -0.08 0.36; Zn 0.50 -2.48 0.33; O -0.17 -0.05 2.65; Zn 2.35 0.81 -1.22; O 1.20 0.03 -2.58; Zn -2.10 1.85 -0.53; O -1.37 -2.44 0.62; Zn -1.13 1.52 2.26; Zn 1.80 -0.17 2.44; Zn -0.74 0.38 -2.95; O -1.17 1.99 -2.11; O 1.90 -1.97 1.59; O -2.82 1.13 1.06; O -0.22 2.95 1.32; O -2.12 -1.05 -2.33; O 2.01 2.66 -0.57; O 1.85 -2.62 -1.13", "H's_wavenumbers_cm⁻¹": [4207, 582, 441, 367, 255, 234], "formation_energy_eV": {"r²SCAN": -0.03, "HSE06": 0.1, "DD-PBE0": 0.08, "HISS": 0.04, "HSE06, relaxed": 0.1}, "a_lower_form_one_hop_away": {"hop": "from H₂ to one H on metal and a hydroxyl", "barrier_in_r²SCAN_eV": 0.3, "formation_energy_eV": {"r²SCAN": -0.91, "HSE06": -0.86, "DD-PBE0": -0.94, "HISS": -1.04, "HSE06, relaxed": -0.86}}, "to_add_for_a_free_energy_eV": {"for its H, against 0.05 bar of H₂": {"100 °C": 0.56, "250 °C": 0.76, "400 °C": 0.96}}}], "note_on_the_runs": "A run of rough relaxations has up to four, with the time of all and the steps of the longest.", "run_times": ["rough r²SCAN relaxations of a search, in our DFT code, 11 runs (162 to 164 atoms): 54 to 527 s each on 4 vCPUs (AMD EPYC, Intel Xeon).", "relaxations with a learned potential, and not DFT (164 atoms): 4 s on one shared H100.", "r²SCAN relaxation and single point, in our DFT code, 2 runs (162 to 164 atoms): 165 to 229 s each on 8 vCPUs (AMD EPYC).", "single points in HSE06, DD-PBE0, HISS, with the search for lower states, in our DFT code, 2 runs (162 to 164 atoms): 48 to 49 s each on one H100.", "HSE06 relaxation and single point, in our DFT code, 2 runs (162 to 164 atoms): 22 to 29 s each on one H100.", "r²SCAN force constants by finite differences, in our DFT code (164 atoms): 846 s on 8 vCPUs (Intel Xeon).", "the molecule H₂ in each method, in our DFT code (2 atoms): 50 s on one H200.", "single points in r²SCAN, HSE06, DD-PBE0, HISS, with the search for lower states, in our DFT code (162 atoms): 104 s on one H100.", "single points in HSE06, with the search for lower states, in our DFT code (162 atoms): 36 s on one H100."]}